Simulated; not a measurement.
{"formula": "AgPdAuF6", "space_group": "P4_2nm", "property": "band gap", "method": {"name": "HSE06, without phonons or spin–orbit coupling, but for the values that name the coupling", "program": "dft", "known_error": "We have no test on such crystals, and in our tests on nine compounds of Pd, Pt or Ir without moments, none an oxide, fluoride or chloride, HSE06 missed the measured gap by 0.3 eV on average, either way."}, "notes": ["The change that spin–orbit coupling makes to the gap is from HSE06 made self-consistent with it.", "Coordinates of k are in the reciprocal axes of the conventional cell."], "values": {"band_gap_eV": 1.23, "gap_type": "direct", "valence_top_at": "A", "conduction_bottom_at": "A", "least_direct_gap_eV": 1.23, "band_gap_with_spin_orbit_eV": 1.05, "gap_type_with_spin_orbit": "indirect, but nearly direct", "least_direct_gap_with_spin_orbit_eV": 1.07}, "structure": {"cell": {"a": 5.067, "c": 10.548}, "sites": [["Ag", "2a", 0, 0, 0], ["Pd", "2a", 0, 0, 0.3348], ["Au", "2a", 0, 0, 0.6713], ["F", "4c", 0.1831, 0.1831, 0.475], ["F", "4c", 0.1873, 0.1873, 0.1959], ["F", "4c", 0.2267, 0.2267, 0.8346]], "relaxed_in": "r²SCAN", "starting_structure": "a calculated one from the Alexandria database"}, "ground_state": {"method": "r²SCAN", "program": "dft", "energy_above_hull_meV_per_atom": 100, "band_gap_eV": 0.57, "band_gap_with_spin_orbit_eV": 0.46, "magnetic_order": "none"}, "notes_on_the_results": {"notes": ["The valence bands are as high at a point near k = (0.25, 0.25, 0), to within 0.01 eV."]}, "run_times": {"this_property": ["HSE06 single point (18 atoms, 64 k-points): 32 s on 16 vCPUs (AMD EPYC).", "HSE06 single point with band energies (18 atoms, 16 k-points, bands at 2 k-points): 23 s on 16 vCPUs (AMD EPYC).", "HSE06+SOC single point with band energies (18 atoms, 16 k-points, bands at 2 k-points): 96 s on 32 vCPUs (AMD EPYC).", "Together these used 66 vCPU-minutes."]}}